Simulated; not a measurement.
{"formula": "La3CoGe", "space_group": "P2_1/m", "property": "Bader charges", "method": {"name": "r²SCAN, with Bader's analysis of the density", "program": "our DFT code", "known_error": "In our tests on over 100 crystals, our DFT code's and VASP's mean charges of an element differed by 0.01 e in the median, and by about 0.3 e at most, in perchlorates, where our DFT code's match a calculation with all the electrons."}, "notes": ["Sites are numbered by element in the order of the structure's list, and are given only where an element's atoms differ by 0.05 e or more.", "A Bader charge is not an oxidation state: in a salt it's usually smaller, and in an alloy it also counts how the atoms share the space.", "Our own script averages the atoms' charges, and gives any maximum of the density on a bond between two like atoms of a non-metal or metalloid to those atoms.", "Electrons between the atoms, as in an electride, count as an atom's unless the density has a maximum there.", "The remaining notes are on the crystal's structure and ground state.", "r²SCAN puts the magnetic metals Cr, Fe and Co too low in energy beside many of their compounds, so one that has been made can seem unstable, most of all where that element is among its competing phases."], "values": {"mean_charges_e": {"La": 0.98, "Co": -1.26, "Ge": -1.69}, "charges_of_unlike_sites_e": {"La1": 0.92, "La2": 1.01}, "mean_basin_volumes_Å3": {"La": 26.6, "Co": 21.6, "Ge": 33.6}}, "structure": {"cell": {"a": 5.64, "b": 7.011, "c": 7.15, "beta": 107.31}, "sites": [["La", "2e", 0.1168, 0.25, 0.1251], ["La", "4f", 0.3246, 0.0203, 0.7052], ["Co", "2e", 0.6811, 0.25, -0.0003], ["Ge", "2e", 0.8179, 0.25, 0.6896]], "relaxed_in": "r²SCAN", "starting_structure": "a calculated one from the Alexandria database"}, "ground_state": {"method": "r²SCAN", "program": "our DFT code", "energy_above_hull_meV_per_atom": 105, "magnetic_order": "none"}, "run_times": {"this_property": ["Our DFT code, r²SCAN single point with Bader charges (10 atoms, 336 k-points): 22 s on 16 vCPUs (AMD EPYC)."]}}